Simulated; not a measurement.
{"formula": "Tl2Ca2O5", "space_group": "Cmc2_1", "property": "relaxed structure and formation energy", "method": {"name": "r²SCAN", "program": "our DFT code", "known_error": "On oxides and halides in our tests, it missed measured formation enthalpies by 0.07 eV per atom and volumes by 1% on average. Its competing phases and elements may have used any of our builds. Put on one zero, their energies agreed within 0.13 meV per atom in nine of ten, but about one magnetic run in fifty ended in another state."}, "notes": ["A learned potential took the relaxation's first steps, and DFT finished it. No distortion of lower symmetry was looked for, except any that an order of spins or orbitals brings, so the crystal may be unstable against one.", "The values with spin–orbit coupling rest on a further run, with no atom moved. All the others leave it out. In our tests on six compounds, our DFT code and VASP differed by 0.01 eV per atom on average in the coupling's effect on the formation energy.", "The hull is built from a list of measured and predicted phases of these elements, in the same method. Most of those were relaxed by a learned potential and then loosely by DFT, which in a few left the potential's cell as it was.", "Without spin–orbit coupling, which lowers free atoms of Tl, Pb, Bi and Po, the cohesive energy is too high.", "A label such as Tl1 counts that element's sites, in the structure's order.", "The formation energy is relative to hcp Tl, fcc Ca and O₂ molecules.", "The relaxed crystal is itself among the listed phases, one from the Materials Project.", "The gap in r²SCAN is typically 20 to 30% too narrow, by our tests."], "caution": "Some of these results are doubtful; see the notes after them.", "values": {"formation_energy_eV_per_atom": -1.886, "energy_above_hull_meV_per_atom": 0, "cohesive_energy_eV_per_atom": 4.39, "band_gap_eV": 1.32, "gap_is_direct": false, "least_direct_gap_eV": 1.53, "density_g_per_cm3": 7.43, "volume_Å3_per_atom": 14.12, "magnetic_order": "none", "formation_energy_with_spin_orbit_eV_per_atom": -1.867, "band_gap_with_spin_orbit_eV": 1.31, "least_direct_gap_with_spin_orbit_eV": 1.53, "dimensions_of_bonding": 3, "is_polar": true, "nearest_neighbours_Å": {"Tl–O": 2.09, "Ca–O": 2.25}, "neighbours": {"Tl1 and Tl2": "6 O at 2.09 to 2.43 Å", "Ca1": "6 O (1 at 2.25, 4 at 2.39 and 1 at 2.47 Å) [CaO₆ octahedron, angles 82 to 103°]", "Ca2": "7 O at 2.32 to 2.70 Å", "O1": "1 Tl at 2.12 Å and 4 Ca (2 at 2.39 and 2 at 2.55 Å)", "O2": "3 Tl (1 at 2.15 and 2 at 2.40 Å) and 2 Ca at 2.52 Å", "O3": "1 Tl at 2.09 Å and 3 Ca (1 at 2.25 and 2 at 2.32 Å)", "O4": "3 Tl (1 at 2.21 and 2 at 2.43 Å) and 2 Ca at 2.39 Å", "O5": "4 Tl at 2.41 Å and 2 Ca at 2.47 and 2.70 Å"}, "shortest_distances_of_other_pairs_Å": {"Tl–Tl": 3.37, "Ca–Ca": 3.37, "Tl–Ca": 3.39}, "lowest_mixture_of_other_formulas": [{"formula": "Tl4Ca3O9", "space_group": "Cm", "share_of_atoms": 0.593, "formation_energy_eV_per_atom": -1.713, "structure_is_from": "the Materials Project"}, {"formula": "Tl2Ca3O6", "space_group": "Pbam", "share_of_atoms": 0.407, "formation_energy_eV_per_atom": -2.131, "structure_is_from": "the Materials Project"}], "energy_above_that_mixture_meV_per_atom": -3}, "structure": {"cell": {"a": 3.365, "b": 11.243, "c": 13.436}, "sites": [["Tl", "4a", 0, 0.0117, 0], ["Tl", "4a", 0, 0.2613, 0.3827], ["Ca", "4a", 0, 0.284, 0.1085], ["Ca", "4a", 0, 0.4701, 0.757], ["O", "4a", 0, 0.0709, 0.6417], ["O", "4a", 0, 0.0905, 0.8539], ["O", "4a", 0, 0.171, 0.2466], ["O", "4a", 0, 0.338, 0.5341], ["O", "4a", 0, 0.3753, 0.9414]], "relaxed_in": "r²SCAN", "before_relaxation": {"source": "a calculated one from the Materials Project", "space_group": "Cmc2_1", "cell": {"a": 3.37, "b": 11.258, "c": 13.462}, "sites": [["Tl", "4a", 0, 0.0109, 0], ["Tl", "4a", 0, 0.2616, 0.3828], ["Ca", "4a", 0, 0.2831, 0.1083], ["Ca", "4a", 0, 0.4708, 0.7569], ["O", "4a", 0, 0.0716, 0.6418], ["O", "4a", 0, 0.0904, 0.854], ["O", "4a", 0, 0.1708, 0.247], ["O", "4a", 0, 0.3392, 0.5341], ["O", "4a", 0, 0.3747, 0.9416]]}}, "notes_on_the_results": {"notes": ["Through its 6 O, Tl1 shares edges with 5 Tl and 5 Ca, and corners with 2 Tl (Tl–O–Tl 180°) and 4 Ca. Through its 6 O, Tl2 shares edges with 5 Tl and 5 Ca, and corners with 2 Tl (Tl–O–Tl 180°) and 3 Ca. Through its 6 O, Ca1 shares edges with 5 Tl and 3 Ca, and corners with 3 Tl and 5 Ca (Ca–O–Ca 116 to 179°). Through its 7 O, Ca2 shares faces with 2 Ca, edges with 5 Tl and 1 Ca, and corners with 4 Tl and 5 Ca.", "Another structure of this formula, one from the Materials Project in space group P2_1/c, lies 1 meV per atom above the crystal, which counts as a tie, and has nearly the same volume.", "No moments survive from a start with parallel spins.", "The band gap is indirect, from a point near k = (0.33, 0, 0) to Γ. The least direct gap lies at Γ. Here k is in the reciprocal axes of the conventional cell."]}, "run_times": {"relaxation_and_ground_state": ["The learned potential PET-MAD, first guess at the structure, which DFT may not use (18 atoms): 16 s on 4 vCPUs (Intel Xeon).", "Our DFT code, r²SCAN single point (18 atoms, 48 k-points, spin-polarised): 18 s on 4 vCPUs (Intel Xeon 6975P-C).", "Our DFT code, r²SCAN single point (18 atoms, 225 k-points): 3 s on one H100 GPU.", "Our DFT code, r²SCAN relaxation (18 atoms, 48 k-points, 5 steps): 40 s on 4 vCPUs (Intel Xeon Platinum 8375C).", "Our DFT code, r²SCAN single point with band energies, 2 runs (18 atoms, 48 k-points): 17 s (bands at 15 k-points) and 27 s (bands at 51 k-points) on 4 vCPUs (Intel Xeon 6975P-C).", "Our DFT code, r²SCAN single point (18 atoms, 24 k-points): 10 s on 4 vCPUs (Intel Xeon 6975P-C).", "Our DFT code, r²SCAN+SOC single point with band energies (18 atoms, 24 k-points, bands at 11 k-points): 45 s on 4 vCPUs (Intel Xeon 6975P-C).", "Together these used 12 vCPU-minutes and 3 s of an H100."]}}